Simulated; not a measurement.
{"formula": "CaY4", "space_group": "I4/m", "property": "orbital make-up of the electronic states", "method": {"name": "r²SCAN, with Löwdin's projections of the states", "program": "our DFT code", "known_error": "In our tests on 61 crystals, our DFT code and VASP agreed within 0.05 eV on a centre and 1 point on a share nine times in ten, but another choice of orbitals often changes a share by 10 to 60% of itself, and typically moves a centre by 0.1 eV, or by 0.3 for an early metal's d and 0.7 for a metal's p."}, "notes": ["Our DFT code projects the states on free atoms' orbitals, made orthogonal by Löwdin's method, and our own script averages over energy, so counts and shares are approximate.", "A shell's centre is the mean energy of the middle 80% of its filled states, over all its element's atoms, and its marks are the means around their 10% and 90% points. Its count includes its share of the bonds, so a formally empty shell has one too.", "Energies are from the Fermi level, and states are counted down to −17 eV. A shell may have gaps between its marks, so its centre is a mean and needn't be a level. Weight in a distant band can pull a mark far out, and the centre too.", "Densities of states are of both spins, and are converged to about 5%, except beside narrow peaks and in dips. Those at the Fermi level are averaged over about 0.1 eV, so beside a steep edge they take in its tail.", "The rest of the states lies in shells that aren't named, such as most elements' outer s, or in no orbital, as between the atoms. Most metals' empty p shells aren't projected on, so their neighbours' counts and shares take in part of that weight.", "The empty d shell of Ca is projected on for the shares, and not for the counts.", "The d shells of Ca and Y are wide enough to take in part of the neighbours' states, so their weight in the filled states and at the Fermi level can be too high.", "The remaining notes are on the crystal's structure and ground state.", "r²SCAN can give a metal moments that are too large, or that the real one lacks, and can choose the wrong order."], "structure": {"cell": {"a": 8.046, "c": 5.416}, "sites": [["Ca", "2a", 0, 0, 0], ["Y", "8h", 0.1925, 0.4015, 0]], "relaxed_in": "r²SCAN", "starting_structure": "a calculated one from the Alexandria database"}, "values": {"filled_shells": {"Y 4d": {"electrons_per_atom": 2.1, "centre_eV": -0.85, "lower_mark_eV": -1.9, "upper_mark_eV": -0.2}}, "states_at_the_fermi_level_per_eV_per_atom": 0.88, "mean_states_per_eV_per_atom_in_ranges_from_the_fermi_level": {"−1.5 to 0 eV": 1.19, "−0.3 to 0 eV": 1.34, "0 to 0.3 eV": 0.89, "0 to 1.5 eV": 1.47}, "shares_at_the_fermi_level_percent": {"Y 4d": 72, "Ca 3d": 10, "the rest": 19}, "states_at_the_fermi_level_per_eV_per_atom_of_its_element": {"Ca 3d": 0.43, "Y 4d": 0.79}}, "ground_state": {"method": "r²SCAN", "program": "our DFT code", "energy_above_hull_meV_per_atom": 119, "magnetic_order": "antiferromagnetic"}, "notes_on_the_results": {"notes": ["Within 1.5 eV of the Fermi level the density of states, per eV and atom and averaged over about 0.1 eV, is highest (2.06) at +0.60 eV. Within 1.5 eV of the Fermi level it is lowest (0.74) at +0.10 eV."]}, "run_times": {"this_property": ["Our DFT code, r²SCAN single point with density of states, 8 runs (10 atoms, 768-point k-mesh for the density of states, spin-polarised): from 36 s (175 k-points) to 86 s (490 k-points) on 16 vCPUs, summing to 7.5 min.", "Of these, the runs added for the analysis of the shells (methods run: r²SCAN) used 61 vCPU-minutes.", "Of these, the runs added for the analysis of the Fermi level (methods run: r²SCAN) used 58 vCPU-minutes.", "A calculation may also rest on runs that weren't added for it."]}}